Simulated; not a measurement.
{"formula": "K2SnF6", "space_group": "P-3m1", "property": "orbital make-up of the electronic states", "method": {"name": "r²SCAN, with Löwdin's projections of the states", "program": "our DFT code", "known_error": "In our tests on 61 crystals, our DFT code and VASP agreed within 0.05 eV on a centre and 1 point on a share nine times in ten, but another choice of orbitals often changes a share by 10 to 60% of itself, and typically moves a centre by 0.1 eV, or by 0.3 for an early metal's d and 0.7 for a metal's p."}, "notes": ["Our DFT code projects the states on free atoms' orbitals, made orthogonal by Löwdin's method, and our own script averages over energy, so counts and shares are approximate.", "A shell's centre is the mean energy of the middle 80% of its filled states, over all its element's atoms, and its marks are the means around their 10% and 90% points. Its count includes its share of the bonds, so a formally empty shell has one too.", "What a shell has below the lowest energy that is counted, as in the 2s bands of N, O and F, is left out, so its count can be short.", "Energies are from the valence-band top, and states are counted down to −12 eV, or −17 for K 3p and Sn 5s. A shell may have gaps between its marks, so its centre is a mean and needn't be a level. Weight in a distant band can pull a mark far out, and the centre too.", "The shares of the highest filled and the lowest empty state are means over any states that are degenerate with them. Those within 0.3 eV can differ, since a flatter band nearby can outweigh that state.", "These states are calculated without spin–orbit coupling, which would split Sn 5p.", "The remaining notes are on the crystal's structure and ground state.", "The gap of a halide in r²SCAN is typically 25 to 35% too narrow, by our tests."], "caution": "Some of these results are doubtful; see the notes after them.", "structure": {"cell": {"a": 5.858, "c": 4.615}, "sites": [["K", "2d", "1/3", "2/3", 0.3012], ["Sn", "1a", 0, 0, 0], ["F", "6i", 0.1631, 0.8369, 0.7669]], "relaxed_in": "r²SCAN", "starting_structure": "a calculated one from the Materials Project"}, "values": {"filled_shells": {"K 3p": {"electrons_per_atom": 6.0, "centre_eV": -9.01, "lower_mark_eV": -9.1, "upper_mark_eV": -8.9}, "Sn 5s": {"electrons_per_atom": 0.5, "centre_eV": -4.83, "lower_mark_eV": -4.9, "upper_mark_eV": -4.8}, "Sn 5p": {"electrons_per_atom": 0.7, "centre_eV": -2.56, "lower_mark_eV": -3.0, "upper_mark_eV": -1.8}, "F 2p": {"electrons_per_atom": 5.7, "centre_eV": -0.99, "lower_mark_eV": -2.9, "upper_mark_eV": -0.2}}, "shares_within_0.3_eV_of_the_valence_band_top_percent": {"F 2p": 99, "the rest": 1}, "shares_within_0.3_eV_of_the_conduction_band_bottom_percent": {"Sn 5s": 31, "F 2p": 19, "the rest": 49}, "shares_of_the_highest_filled_state_percent": {"F 2p": 100}, "shares_of_the_lowest_empty_state_percent": {"Sn 5s": 29, "F 2p": 17, "the rest": 54}}, "ground_state": {"method": "r²SCAN", "program": "our DFT code", "energy_above_hull_meV_per_atom": 0, "magnetic_order": "none"}, "notes_on_the_results": {"notes": ["The highest energy at which K 3p holds most of the states is −8.91 eV, and the next band begins 3.90 eV above that.", "The rest of the states lies in shells that aren't named, such as most elements' outer s, or in no orbital, as between the atoms. At the conduction-band bottom it is so large that the named shells are a poor description. Most metals' empty p shells aren't projected on, so their neighbours' counts and shares take in part of that weight.", "The remaining notes are on the crystal's structure and ground state.", "Learned potentials relaxed some other structures of this formula and put them higher, and DFT didn't calculate them, so one may still be lower."]}, "run_times": {"this_property": ["Our DFT code, r²SCAN single point with density of states (9 atoms, 150 k-points, 1,452-point k-mesh for the density of states): 10 s on 16 vCPUs (Intel Xeon)."]}}